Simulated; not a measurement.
{"formula": "Pd2MnSn", "space_group": "Fm-3m", "property": "relaxed structure and ground state", "method": {"name": "BEEF-vdW", "program": "VASP 6.6.1", "in_general": "The crystal is relaxed with density functional theory in VASP, a plane-wave PAW code, using BEEF-vdW, a nonlocal van der Waals functional that was trained on molecules, solids and surfaces, with spin. DFT starts from a learned potential's guess (PET-MAD or PET-OMat) where that lies near the starting structure, and from the starting structure too where the guess goes far. A few collinear magnetic orders are tried wherever a moment survives, and the relaxation keeps the starting symmetry unless such an order lowers it. All this is at 0 K, for perfectly ordered crystals, without zero-point energy, spin–orbit coupling or a Hubbard U. VASP gives the energies, forces and stresses, and our own optimiser moves the atoms and the cell, with the stress corrected for the finite cutoff."}, "structure": {"cell": {"a": 6.485}, "sites": [["Pd", "8c", 0.25, 0.25, 0.25], ["Mn", "4a", 0, 0, 0], ["Sn", "4b", 0.5, 0.5, 0.5]], "relaxed_in": "BEEF-vdW", "starting_structure": "a measured one from the Crystallography Open Database", "before_relaxation": {"space_group": "Fm-3m", "cell": {"a": 6.383}, "sites": [["Pd", "8c", 0.25, 0.25, 0.25], ["Mn", "4a", 0, 0, 0], ["Sn", "4b", 0.5, 0.5, 0.5]]}}, "values": {"volume_Å3_per_atom": 17.04, "density_g_per_cm3": 9.41, "formation_energy_eV_per_atom": -0.437, "band_gap_eV": 0.0, "magnetic_order": "ferromagnetic", "net_spin_moment_μB_per_formula_unit": 4.3, "largest_atomic_spin_moment_μB": 4.09}, "measured": ["Measured at an unlisted temperature: a = 6.383 Å (Physica Status Solidi, Sectio A: Applied Research 3, 959, 1970; COD 1538726). The relaxed volume is 4.9% larger."], "notes_on_the_results": {"notes": ["Relaxed Pd₂MnSn: space group Fm-3m, 4 atoms in the primitive cell, 17.04 Å³ per atom, 9.41 g/cm³", "Neighbours: Pd has 4 Mn at 2.81 Å, 4 Sn at 2.81 Å and 6 Pd at 3.24 Å. Mn has 8 Pd at 2.81 Å and 6 Sn at 3.24 Å. Sn has 8 Pd at 2.81 Å and 6 Mn at 3.24 Å.", "Formation energy: −0.437 eV per atom, from fcc Pd (space group Fm-3m, ferromagnetic in BEEF-vdW, unlike the real metal), α-Mn (space group I-43m, taken as ferrimagnetic, unlike the real metal) and grey Sn (space group Fd-3m).", "Magnetism: ferromagnetic, with a net moment of 4.30 μB per formula unit (μ₀M = 0.735 T). The moments within atomic spheres, whose radii are about 0.4 of each atom's shortest bond and so grow with it, are Pd 0.08, Mn 4.09, Sn −0.03 μB.", "This is the lowest state found from five collinear starts. On the structure relaxed from parallel spins, rougher runs with fewer k-points give the states these energies in meV per Mn, by the share of Mn–Mn pairs that are opposed: parallel, 0; 1/4 at 4.59 Å and half at 6.49 Å, +23; 2/3 at 4.59 Å and 1/3 at 6.49 Å, +25; half at 4.59 Å and all at 6.49 Å, +29. With each relaxed and with the full k-points, the best other state of short period lies 29 meV per Mn higher. An order that turns over less often, as with two layers up and two down, or unevenly, as with one spin in four, lies closer to parallel spins, at +23 meV per Mn in the rougher runs, but isn't counted as the best other state. The list leaves out further states, from +52 up.", "Band gap (BEEF-vdW): none, so it is a metal. The density of states at the Fermi level, averaged over about 0.1 eV, is 0.44 per eV per atom. Its spin polarisation is 14%, in favour of the minority spin."]}, "run_times": {"this_calculation": ["VASP, BEEF-vdW single point, 7 runs (spin-polarised): from 18 s (4 atoms, 4×4×4 k-mesh, light settings) to 4.5 min (8 atoms, 392 k-points) on 16 vCPUs, summing to 12 min.", "VASP, BEEF-vdW single point, 2 runs (16 atoms, 128 k-points, spin-polarised, light settings): 5.4 to 5.5 min each on 32 vCPUs.", "The learned potential PET-OMat, finite-difference Hessian to precondition DFT's relaxation, 3 runs: from 9 s (4 atoms) to 11 s (8 atoms) on 4 vCPUs (AMD EPYC), summing to 31 s.", "VASP, BEEF-vdW relaxation, 3 runs (spin-polarised, 3 steps): from 97 s (4 atoms, 7×7×7 k-mesh) to 7.3 min (4 atoms, 12×12×12 k-mesh) on 16 vCPUs, summing to 14 min.", "VASP, BEEF-vdW single point with band energies (4 atoms, 12×12×12 k-mesh, bands at 72 k-points, spin-polarised): 3.2 min on 16 vCPUs (AMD EPYC).", "Together these used 14 vCPU-hours."]}}